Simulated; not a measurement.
{"formula": "Mn2SiS4", "space_group": "Pnma", "property": "relaxed structure and formation energy", "method": {"name": "r²SCAN", "program": "dft", "known_error": "On compounds other than oxides and halides in our tests, it missed measured formation enthalpies by 0.06 eV per atom and volumes by 1.6% on average. Its competing phases and elements may have used one too. Put on one zero, their energies agreed within 0.13 meV per atom in nine of ten, but about one magnetic run in fifty ended in another state."}, "notes": ["A learned potential took the relaxation's first steps, and DFT finished it. No distortion of lower symmetry was looked for, except any that an order of spins or orbitals brings, so the crystal may be unstable against one.", "The hull is built from a list of measured and predicted phases of these elements, in the same method. Most of those were relaxed by a learned potential and then loosely by DFT, which in a few left the potential's cell as it was.", "In our tests the cohesive energies of 22 transition metals missed by 0.4 eV per atom on average, and a compound carries its elements' errors in proportion.", "A label such as Mn1 counts that element's sites, in the structure's order.", "Our list of phases has no other structure of this formula, so none was compared.", "r²SCAN can choose the wrong magnetic order, or give one to a crystal that really has none."], "caution": "Some of these results are doubtful; see the notes after them.", "structure": {"cell": {"a": 12.618, "b": 7.379, "c": 5.921}, "sites": [["Mn", "4a", 0, 0, 0], ["Mn", "4c", 0.2293, 0.25, 0.4904], ["Si", "4c", 0.4102, 0.25, 0.9074], ["S", "4c", 0.0663, 0.25, 0.7373], ["S", "4c", 0.4075, 0.25, 0.2629], ["S", "8d", 0.1669, 0.5225, 0.2538]], "relaxed_in": "r²SCAN", "before_relaxation": {"source": "a measured one from the Crystallography Open Database", "space_group": "Pnma", "cell": {"a": 12.688, "b": 7.429, "c": 5.942}, "sites": [["Mn", "4a", 0, 0, 0], ["Mn", "4c", 0.2295, 0.25, 0.4895], ["Si", "4c", 0.4096, 0.25, 0.9068], ["S", "4c", 0.0647, 0.25, 0.7367], ["S", "4c", 0.4071, 0.25, 0.2609], ["S", "8d", 0.167, 0.5246, 0.2541]]}}, "values": {"formation_energy_eV_per_atom": -0.971, "energy_above_hull_meV_per_atom": 0, "cohesive_energy_eV_per_atom": 4.25, "band_gap_eV": 1.43, "gap_is_direct": true, "least_direct_gap_eV": 1.43, "density_g_per_cm3": 3.21, "volume_Å3_per_atom": 19.69, "magnetic_order": "antiferromagnetic", "kind_of_order_is_decided_in_this_method": true, "net_moment_μB_per_formula_unit": 0.0, "dimensions_of_bonding": 3, "is_polar": false, "nearest_neighbours_Å": {"Si–S": 2.11, "Mn–S": 2.52}, "neighbours": {"Mn1": "6 S (2 at 2.55, 2 at 2.59 and 2 at 2.60 Å) [MnS₆ octahedron, angles 82 to 98°]", "Mn2": "6 S at 2.52 to 2.64 Å [MnS₆ octahedron, angles 79 to 103°]", "Si": "4 S (1 at 2.11, 2 at 2.14 and 1 at 2.15 Å) [SiS₄ tetrahedron, angles 103 to 115°]", "S1": "1 Si at 2.15 Å and 3 Mn (1 at 2.52 and 2 at 2.55 Å)", "S2": "1 Si at 2.11 Å and 3 Mn (2 at 2.60 and 1 at 2.62 Å)", "S3": "1 Si at 2.14 Å and 3 Mn (1 at 2.57, 1 at 2.59 and 1 at 2.64 Å)"}, "shortest_distances_of_other_pairs_Å": {"Mn–Si": 3.24, "Mn–Mn": 3.69}, "lowest_mixture_of_other_formulas": [{"formula": "MnS", "space_group": "F-43m", "share_of_atoms": 0.571, "formation_energy_eV_per_atom": -1.12, "structure_is_from": "the Materials Project"}, {"formula": "SiS2", "space_group": "Ibam", "share_of_atoms": 0.429, "formation_energy_eV_per_atom": -0.759, "structure_is_from": "the Materials Project"}], "energy_above_that_mixture_meV_per_atom": -5}, "measured": ["Measured at an unlisted temperature: a = 12.688 Å, b = 7.429 Å and c = 5.942 Å (Acta Crystallographica C 45, 1808, 1989; COD 2020245). The relaxed volume is 1.6% smaller. In the measured cell, the relaxed fractional coordinates put every atom within 0.03 Å of its measured place.", "The measured magnetic order is antiferromagnetic, at 2 K, from magnetisation curves, on a polycrystal (Nhalil et al., arXiv:1905.01037, 2019).", "A real order can be non-collinear, or repeat over a longer distance than any of the few arrangements that are calculated.", "Measured on Mn2SiS4 (phase not stated): density 3.157 g/cm³ (single crystal, orthorhombic, X-ray density).", "Measured on Mn2SiS4 (phase not stated): density 3.11 g/cm³ (orthorhombic).", "Measured: volume 20.00 Å³/atom (diffraction)."], "notes_on_the_results": {"notes": ["The formation energy is relative to antiferromagnetic δ-Mn (lower in r²SCAN than its usual form), diamond Si and orthorhombic S₈.", "The MnS in the mixture lies 45 meV per atom below its usual form, which is in space group Fm-3m (COD 9008675).", "The relaxed crystal is itself among the listed phases, one from the Materials Project, and the Materials Project or the COD lists a sample in its space group.", "The band gap is direct, at Γ.", "Without a U, the gap in r²SCAN of a compound with moments on an open d shell can be several times too narrow."]}, "run_times": {"relaxation_and_ground_state": ["The learned potential PET-OMat, first guess at the structure, which DFT may not use (28 atoms): 8 s on 4 vCPUs (AMD EPYC).", "r²SCAN single point, 6 runs (28 atoms, spin-polarised): from 20 s (16 k-points, light settings) to 43 s (16 k-points) on 4 vCPUs, summing to 3.2 min.", "r²SCAN single point, 35 runs (spin-polarised): from 8 s (28 atoms, 16 k-points, light settings) to 28 s (28 atoms, 105 k-points) on 16 vCPUs (AMD EPYC), summing to 6.8 min.", "r²SCAN relaxation, 2 runs (28 atoms, spin-polarised): 18 s (16 k-points, 5 steps) and 22 s (36 k-points, 6 steps) on 16 vCPUs (AMD EPYC).", "r²SCAN single point with band energies, 2 runs (28 atoms, 105 k-points, spin-polarised): 25 s (bands at 6 k-points) and 46 s (bands at 80 k-points) on 16 vCPUs (AMD EPYC).", "Together these used 2.5 vCPU-hours."]}}